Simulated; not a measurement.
{"step": "NbH3Cp2* + H* → NbH3(Cp)* + CpH*", "abbreviations": {"CpH": "cyclopentadiene, C5H6", "Cp": "cyclopentadienyl, C5H5"}, "face": "NbSi₂(10-12)", "about": "Part of a network of reactions for the thermal atomic layer deposition of NbSi2 on itself. The slab was cut from the crystal at rev-vdW-DF2's lattice (a = 4.810, c = 6.607 Å), and is 7.6 Å thick, with its lowest 52% of atoms held and Si outermost. In rev-vdW-DF2 it had the lowest surface energy, by only 1 to 3%, of 24 endings of 6 low-index faces that aren't polar, each in its smallest cell, at chemical potentials midway between those of the film's equilibria with its two neighbouring solids. In rev-vdW-DF2's tests of this slab with Cl, CO and an adatom, a finer k-mesh than the energies' moved an energy of adsorption by up to 0.006 eV (0.5%), a wider cell (where the site was the same) by 0.01 eV (1.0%), and more held layers by 0.03 eV (2.5%), where the percentages are of those energies' mean size.", "method": "Plane-wave PAW DFT in our DFT code. rev-vdW-DF2 made the structures and vibrations, from starts that learned potentials proposed, and r²SCAN+rVV10, optB88-vdW and RPBE are single points on those structures. optB88-vdW is close kin to rev-vdW-DF2, so their agreement shows little, and RPBE has no dispersion, so it binds large fragments too weakly. A star marks what is adsorbed. Each fragment is alone in its cell on a clean face, where a film that grows is crowded and rough. Energies are electronic, with no zero-point energy unless they say so. The slab is Nb36Si80, with its lowest 60 atoms held, in a cell of 2.05 nm² by 25 Å, with a dipole correction. Its k-mesh is 2×2 shifted for structures and 2×2 shifted for energies, which are extrapolated from a Gaussian smearing of 0.2 eV. Each energy had a search for lower electronic states. rev-vdW-DF2's also tested for a magnet, and the other methods have spin only where it found one. Wavenumbers are with the slab held still, so by the reduced mass the stretch of a bond to one of its atoms is too low, by up to about half where that atom is much the lighter. Reactants and products are each at their lowest found, and apart, from runs that aren't among those timed here. Atoms count as bonded within 1.22 times the sum of their covalent radii plus 0.1 Å, and hollows of different stacking aren't told apart.", "search": "The learned potential PET-MAD began 64 scans, and refined the lowest. Another learned potential climbed from 32 copies of the lowest tops. A second search began from a low pose of NbH3Cp2* that DFT had relaxed. DFT tried 1 of the lowest paths, and a lower one may exist. Moves between sites and conformers are taken to be faster than the step. One calculator jumped between all these structures, which is the likely cause of any warning on its trajectory's energy.", "known_errors": ["Against 15 barriers of small molecules on Ru, Rh, Ir and NiAl, derived from measurements (three are those of functionals that match molecular beams, one of them RPBE), the mean absolute error was 0.41 eV (46% of the mean size) in rev-vdW-DF2, 0.50 (55%) in r²SCAN+rVV10, 0.35 (39%) in optB88-vdW and 0.16 (18%) in RPBE. On average rev-vdW-DF2 put the 7 from the gas 0.56 eV (77%) too low, the 5 splittings on the surface 0.29 eV (31%) too low and the 3 recombinations 0.28 eV (22%) too high. In rev-vdW-DF2, 29 differences between them of over 0.2 eV (0.87 on average) were 58% off, and 86% had the right sign. So rev-vdW-DF2 missed our pass mark (0.2 eV and 25%, with differences under 50% off and 85% right in sign). RPBE met it. Trends between faces are barely tested. No measured case had a halogen, a precursor or a large ligand, or was on Mo or a silicide.", "In all 26 whole reactions that were checked against tabulated enthalpies (of metal halides, carbonyls and RuO₄), all four methods put the way from the gaseous precursor to the film too far uphill, by a mean 1.6 to 1.9 eV a molecule (47% to 57% of the mean size). Their spread doesn't show this error, and how it's shared among the steps is unknown.", "A random 162 steps were searched again on PET-MAD alone, about three times as hard and from another seed. In rev-vdW-DF2 its top was over 0.1 eV lower (about 14% of a typical barrier) in 24, and that much higher in 11. Only 10 of the lower ones were converged saddles that lead to the products, and those were at most 0.5 eV lower.", "As a test of the program alone, VASP made r²SCAN+rVV10 single points on the same structures for 1099 steps of smaller fragments without spin. Its barriers differed from our DFT code's by a mean 0.004 eV (0.6% of their mean size), and by at most 0.03."], "outcome": "The top is a saddle that was converged on DFT's forces, with a negative curvature along its mode. DFT relaxations from its two sides gave the structures before and after it. Those could stop at 0.05 eV/Å, so either may be a shelf and no true minimum. It's the highest point of a path of several stages, not all of which DFT followed.", "top_above_the_reactants_eV": {"r²SCAN+rVV10": 1.57, "optB88-vdW": 1.45, "RPBE": 1.97}, "reaction_energy_eV": {"rev-vdW-DF2": -1.46, "r²SCAN+rVV10": -1.54, "optB88-vdW": -1.31, "RPBE": -0.97, "range": "0.57 eV, 43% of their mean size (0.23 eV without RPBE)", "signs": "agree"}, "rates": {"about": "By transition-state theory, at kT/h over the highest in free energy of the top and the two sides, with no tunnelling, diffusion or count of equivalent paths. Where two fragments meet, a constant is per site, and is to be multiplied by both coverages. The adsorbate's atoms vibrate harmonically on a rigid slab, with imaginary modes and those under 50 cm⁻¹ raised to that, which understates the entropy of what is loosely bound.", "°C": [200, 300, 400], "forward": {"rev-vdW-DF2_zero_point_change_to_the_top_eV": -0.12, "rev-vdW-DF2_prefactor_over_the_top_at_300_°C_per_s": "3.8e+11", "log10_rate_constant_per_s": {"rev-vdW-DF2": [-2.2, 0.2, 2.0], "r²SCAN+rVV10": [-4.0, -1.2, 0.7], "optB88-vdW": [-2.7, -0.2, 1.6], "RPBE": [-8.2, -4.7, -2.2], "range": [6.0, 4.9, 4.2], "range_without_RPBE": [1.8, 1.4, 1.3]}}, "backward": {"rev-vdW-DF2_zero_point_change_to_the_top_eV": -0.18, "rev-vdW-DF2_prefactor_over_the_top_at_300_°C_per_s": "3.8e+12", "log10_rate_constant_per_s": {"rev-vdW-DF2": [-16.1, -11.0, -7.4], "r²SCAN+rVV10": [-18.7, -13.2, -9.3], "optB88-vdW": [-15.0, -10.1, -6.7], "RPBE": [-16.9, -11.7, -8.0], "range": [3.7, 3.1, 2.6], "range_without_RPBE": [3.7, 3.1, 2.6]}}}, "in_rev-vdW-DF2": {"apart": {"NbH3Cp2*": "H to 1 Si; H to 1 Nb", "H*": "H to 1 Nb and 1 Si", "NbH3(Cp)*": "Nb to 3 Nb and 3 Si; H to 1 Nb and 1 Si; H to 2 Nb (×2)", "CpH*": "C to 1 Nb (×2); C to 1 Si (×2)"}, "along_the_path": {"before": {"eV_against_the_top_on_the_structures_mesh": -0.68, "parting_Nb1–C12_Å": 2.31, "forming_C18–H25_Å": 3.08, "bonded": "Nb to 2 Nb and 1 Si; C to 1 Si (×2); H to 1 Nb (×2); H to 1 Si"}, "top": {"eV_against_the_top_on_the_structures_mesh": 0.0, "parting_Nb1–C12_Å": 2.31, "forming_C18–H25_Å": 1.57, "bonded": "Nb to 2 Nb and 1 Si; C to 1 Si (×2); H to 1 Nb (×2); H to 1 Si"}, "after": {"eV_against_the_top_on_the_structures_mesh": -1.03, "parting_Nb1–C12_Å": 2.51, "forming_C18–H25_Å": 1.1, "bonded": "Nb to 2 Nb and 1 Si; C to 1 Si (×2); H to 1 Nb (×2); H to 1 Si"}}, "at_the_top": {"bonds_to_the_slab_Å": {"Nb1–Si(s)": [2.51], "Nb1–Nb(s)": [3.43, 3.62], "C14–Si(s)": [1.96], "C16–Si(s)": [1.95], "H22–Nb(s)": [1.95], "H24–Nb(s)": [1.92], "H25–Si(s)": [1.7]}, "own_bonds_Å": {"Nb1–C2": 2.42, "Nb1–C4": 2.43, "C2–C4": 1.43, "Nb1–C6": 2.43, "C4–C6": 1.42, "Nb1–C8": 2.41, "C6–C8": 1.43, "Nb1–C10": 2.41, "C2–C10": 1.42, "C8–C10": 1.42, "Nb1–C12": 2.31, "C12–C14": 1.53, "C14–C16": 1.56, "C16–C18": 1.51, "Nb1–C20": 2.47, "C12–C20": 1.45, "C18–C20": 1.42, "Nb1–H22": 1.94, "Nb1–H23": 1.78, "Nb1–H24": 2.0}, "bader_charge_e": -1.75, "bader_charges_e": {"Nb1": 1.52, "C2": -0.14, "C4": -0.11, "C6": -0.12, "C8": -0.15, "C10": -0.13, "C12": -0.2, "C14": -0.56, "C16": -0.57, "C18": -0.05, "C20": -0.16}, "work_function_eV": {"clean": 4.98, "with_it": 4.3}, "d_band_centre_of_the_bonded_atoms_when_clean_eV": 0.6, "largest_move_of_a_slab_atom_Å": 0.6, "wavenumbers_cm-1": "1059i 52 78 86 112 120 174 188 209 269 293 312 330 345 363 376 457 512 538 589 594 615 629 715 729 738 741 791 806 820 823 829 831 849 872 879 886 902 923 937 963 986 998 1012 1018 1040 1050 1059 1074 1077 1120 1155 1209 1234 1246 1258 1321 1362 1368 1389 1408 1417 1427 1432 1663 2886 2914 3031 3053 3105 3128 3135 3140 3148 3162", "structure_Å": "Nb1 0.00 0.00 1.72; C2 -0.06 -2.26 2.58; H3 -0.37 -3.11 1.98; C4 -0.92 -1.48 3.41; H5 -1.99 -1.61 3.51; C6 -0.12 -0.53 4.09; H7 -0.48 0.21 4.79; C8 1.23 -0.70 3.67; H9 2.09 -0.12 3.99; C10 1.27 -1.78 2.74; H11 2.15 -2.15 2.23; C12 -1.23 1.76 2.58; H13 -1.88 1.39 3.38; C14 -1.83 2.82 1.67; H15 -2.51 3.46 2.26; C16 -0.61 3.70 1.23; H17 -0.79 4.76 1.47; C18 0.58 3.20 2.03; H19 1.33 3.92 2.37; C20 0.12 2.17 2.89; H21 0.67 1.92 3.80; H22 1.67 0.32 0.80; H23 -1.69 -0.37 1.32; H24 -0.31 1.29 0.22; H25 1.69 2.72 1.03; Nb(s) -1.05 1.14 -1.54; Nb(s) 1.96 -0.07 -1.09; Si(s) -0.45 -1.28 -0.39; Si(s) -2.85 2.29 0.09; Si(s) -0.14 3.73 -0.66; Si(s) 2.72 2.54 -0.30"}}, "notes": ["Whatever has over nine atoms other than H is in a wider cell than the rest. Each energy is taken against its own cell's clean slab."], "doubts": ["Some of these results are doubtful; see the notes after them."], "notes_on_the_results": {"doubts": ["NbH3(Cp)* moves an atom of the slab by 1.57 Å, so it doesn't simply lie on the face as that was cut."]}, "run_times": ["a search for a fragment's poses with the learned potential PET-MAD (140 atoms): 2,262 s on 16 vCPUs (AMD EPYC).", "a search for a step's saddles with the learned potential PET-MAD, 2 runs (141 atoms): 5,132 to 7,874 s each on 16 vCPUs (AMD EPYC).", "rev-vdW-DF2 search for a saddle and its ends in our DFT code, with the learned potential PET-MAD choosing the steps, 2 runs (141 atoms): 1,473 to 7,547 s each on 16 vCPUs (AMD EPYC).", "rev-vdW-DF2 relaxation of a slab in our DFT code (116 atoms): 73 s on 16 vCPUs (AMD EPYC).", "rev-vdW-DF2 single point on a slab in our DFT code, with a search for lower electronic states, 3 runs (116 to 141 atoms): 48 to 360 s each on 16 vCPUs (AMD EPYC, Intel Xeon).", "r²SCAN+rVV10 single point on a slab in our DFT code, with a search for lower electronic states, 2 runs (116 to 141 atoms): 133 to 156 s each on 16 vCPUs (AMD EPYC).", "optB88-vdW single point on a slab in our DFT code, with a search for lower electronic states, 2 runs (116 to 141 atoms): 54 to 71 s each on 16 vCPUs (AMD EPYC).", "RPBE single point on a slab in our DFT code, with a search for lower electronic states, 2 runs (116 to 141 atoms): 42 to 74 s each on 16 vCPUs (AMD EPYC, Intel Xeon).", "searches for saddles and their ends with a learned potential, and not DFT (141 atoms): 26 s on one shared H100.", "rev-vdW-DF2 relaxation of a held top in our DFT code, with the learned potential PET-MAD choosing the steps (141 atoms): 130 s on 16 vCPUs (AMD EPYC).", "rev-vdW-DF2 force constants of an adsorbate by finite differences in our DFT code, 5 runs (141 atoms): 737 to 1,151 s each on 16 vCPUs (AMD EPYC, Intel Xeon)."]}